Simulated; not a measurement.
{"series": "Loss of NCO from Sc(NCO)Z2 as a radical, in the gas", "what_changes": "the ligand Z, which stays", "about": "These values are gathered from the members' own records, and the series may have further members that aren't given here. A pair of members is compared in the methods that have both. The methods disagree on it if two put it in opposite orders, each by more than any stated margin, and it's otherwise too close to tell if one is within that margin. Signs are counted likewise. A percentage is null where the mean size is within the margin. Agreement between methods doesn't show that they're right.", "quantities": [{"quantity": "the reaction's enthalpy at 298 K, in kJ/mol", "methods_and_checks": ["Single points, in Gaussian bases, on PBE0-D3(BJ) structures, with shared vibrational and spin–orbit terms. CCSD(T) is in a triple-zeta basis, with MP2's correction to quadruple zeta. A member may never have been made. The check that follows covers only the members that are marked as within it. On 30 measured transition metals' bond enthalpies (nearly all to F, Cl or methyl, and none of them to Zr or Hf), ωB97M-V is off by a mean of 18 kJ/mol (4.8%), and passes the marks that were set beforehand."], "members": [{"member": "ScCp2(NCO) (Z = Cp)", "ωB97M-V": 481.6, "PBE0-D3(BJ)": 480.6, "r²SCAN-D4": 481.9, "ωB97M(2)": 502.3, "CCSD(T)": 503.4}, {"member": "ScCl2(NCO) (Z = Cl)", "ωB97M-V": 491.2, "PBE0-D3(BJ)": 495.3, "r²SCAN-D4": 496.0, "ωB97M(2)": 504.0, "CCSD(T)": 511.6}, {"member": "Sc(NCO)3 (Z = NCO, isocyanato)", "ωB97M-V": 501.3, "PBE0-D3(BJ)": 502.3, "r²SCAN-D4": 500.9, "ωB97M(2)": 510.2, "CCSD(T)": 520.9}], "agreement": {"margin": 4.0, "all methods": {"on_each_member's_sign": {"agree": 3, "disagree": 0}, "on_each_pair's_order": {"agree": 2, "disagree": 0, "too_close_to_tell": 1}}, "PBE0-D3(BJ) against ωB97M-V": {"on_each_member's_sign": {"agree": 3, "disagree": 0}, "on_each_pair's_order": {"agree": 3, "disagree": 0}, "mean_difference": 1.37, "mean_absolute_difference_as_percent_of_the_mean_size": 0.4, "mean_absolute_difference_in_changes_between_members_as_percent_of_their_mean_size": 25.9}, "r²SCAN-D4 against ωB97M-V": {"on_each_member's_sign": {"agree": 3, "disagree": 0}, "on_each_pair's_order": {"agree": 3, "disagree": 0}, "mean_difference": 1.57, "mean_absolute_difference_as_percent_of_the_mean_size": 0.4, "mean_absolute_difference_in_changes_between_members_as_percent_of_their_mean_size": 26.4}, "ωB97M(2) against ωB97M-V": {"on_each_member's_sign": {"agree": 3, "disagree": 0}, "on_each_pair's_order": {"agree": 2, "disagree": 0, "too_close_to_tell": 1}, "mean_difference": 14.1, "mean_absolute_difference_as_percent_of_the_mean_size": 2.9, "mean_absolute_difference_in_changes_between_members_as_percent_of_their_mean_size": 59.9}, "CCSD(T) against ωB97M-V": {"on_each_member's_sign": {"agree": 3, "disagree": 0}, "on_each_pair's_order": {"agree": 3, "disagree": 0}, "mean_difference": 20.6, "mean_absolute_difference_as_percent_of_the_mean_size": 4.2, "mean_absolute_difference_in_changes_between_members_as_percent_of_their_mean_size": 11.2}}}, {"quantity": "the length of the bond that breaks, in Å", "methods_and_checks": ["Relaxed in PBE0-D3(BJ), in the DFT code. On 33 measured gas-phase bond lengths, PBE0-D3(BJ) is off by a mean of 0.009 Å (0.5%), and passes the marks that were set beforehand."], "members": [{"member": "ScCp2(NCO) (Z = Cp)", "PBE0-D3(BJ)": 2.039}, {"member": "ScCl2(NCO) (Z = Cl)", "PBE0-D3(BJ)": 1.963}, {"member": "Sc(NCO)3 (Z = NCO, isocyanato)", "PBE0-D3(BJ)": 1.977}]}]}